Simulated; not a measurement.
{"formula": "GaCr4Te8", "space_group": "F-43m", "property": "relaxed structure and formation energy", "method": {"name": "r²SCAN+rVV10", "program": "dft"}, "notes": ["A learned potential took the relaxation's first steps, and DFT finished it. No distortion of lower symmetry was looked for, except any that an order of spins or orbitals brings, so the crystal may be unstable against one.", "The values with spin–orbit coupling rest on a further run, with no atom moved and the spins started along c. All the others leave it out.", "The hull is built from a list of measured and predicted phases of these elements, in the same method. Most of those were relaxed by a learned potential and then loosely by DFT, which in a few left the potential's cell as it was.", "In our tests the cohesive energies of 22 transition metals missed by 0.4 eV per atom on average, and a compound carries its elements' errors in proportion.", "The states at the Fermi level are averaged over about 0.1 eV.", "A label such as Te1 counts that element's sites, in the structure's order.", "Our list of phases has no other structure of this formula, so none was compared.", "r²SCAN+rVV10 can give a metal moments that are too large, or that the real one lacks, and can choose the wrong order."], "structure": {"cell": {"a": 11.22}, "sites": [["Ga", "4a", 0, 0, 0], ["Cr", "16e", 0.3817, 0.3817, 0.3817], ["Te", "16e", 0.1352, 0.1352, 0.1352], ["Te", "16e", 0.6212, 0.6212, 0.6212]], "relaxed_in": "r²SCAN+rVV10", "before_relaxation": {"source": "a calculated one, made by putting other elements into a structure from the Materials Project or the Crystallography Open Database and relaxing it with the learned potential PET-OMat", "space_group": "F-43m", "cell": {"a": 11.31}, "sites": [["Ga", "4a", 0, 0, 0], ["Cr", "16e", 0.382, 0.382, 0.382], ["Te", "16e", 0.1369, 0.1369, 0.1369], ["Te", "16e", 0.6197, 0.6197, 0.6197]]}}, "values": {"formation_energy_eV_per_atom": -0.419, "energy_above_hull_meV_per_atom": 8, "cohesive_energy_eV_per_atom": 3.35, "band_gap_eV": 0.0, "states_at_fermi_level_per_eV_per_atom": 0.37, "unenhanced_sommerfeld_coefficient_mJ_per_K2_per_mol_of_atoms": 0.88, "density_g_per_cm3": 6.11, "volume_Å3_per_atom": 27.17, "magnetic_order": "ferromagnetic", "kind_of_order_is_decided_in_this_method": true, "net_moment_μB_per_formula_unit": 11.17, "formation_energy_with_spin_orbit_eV_per_atom": -0.419, "band_gap_with_spin_orbit_eV": 0.0, "states_at_fermi_level_with_spin_orbit_per_eV_per_atom": 0.31, "dimensions_of_bonding": 3, "is_polar": false, "nearest_neighbours_Å": {"Ga–Te": 2.63, "Cr–Te": 2.69}, "neighbours": {"Ga": "4 Te at 2.63 Å [GaTe₄ tetrahedron]", "Cr": "6 Te (3 at 2.69 and 3 at 2.78 Å) [CrTe₆ octahedron, angles 82 to 93°]", "Te1": "1 Ga at 2.63 Å and 3 Cr at 2.78 Å", "Te2": "3 Cr at 2.69 Å"}, "shortest_distances_of_other_pairs_Å": {"Cr–Cr": 3.75}, "lowest_mixture_of_other_formulas": [{"formula": "Cr5Te8", "space_group": "C2/m", "share_of_atoms": 0.8, "formation_energy_eV_per_atom": -0.442, "structure_is_from": "the Materials Project"}, {"formula": "Ga2Te3", "space_group": "Cc", "share_of_atoms": 0.173, "formation_energy_eV_per_atom": -0.382, "structure_is_from": "the Materials Project"}, {"formula": "Ga2Te5", "space_group": "I4/m", "share_of_atoms": 0.027, "formation_energy_eV_per_atom": -0.288, "structure_is_from": "the Materials Project"}], "energy_above_that_mixture_meV_per_atom": 8}, "notes_on_the_results": {"notes": ["Through its 4 Te, Ga shares corners with 12 Cr. Through its 6 Te, Cr shares edges with 6 Cr, and corners with 3 Ga.", "The formation energy is relative to α-Ga, antiferromagnetic bcc Cr and trigonal Te.", "The relaxed crystal is itself among the listed phases, one built by analogy with a form of GaCr₄S₈."], "on_the_method": {"known_error": "On compounds with a large volume per atom in our tests, it missed measured formation enthalpies by 0.06 eV per atom and volumes by 1.7% on average. Its competing phases and elements may have used any of our builds. Put on one zero, their energies agreed within 0.13 meV per atom in nine of ten, but about one magnetic run in fifty ended in another state."}}, "run_times": {"relaxation_and_ground_state": ["r²SCAN+rVV10 single point, 3 runs (13 atoms, spin-polarised): from 16 s (3×3×3 k-mesh) to 21 s (128 k-points, light settings) on 4 vCPUs (AMD EPYC), summing to 57 s.", "r²SCAN+rVV10 single point, 8 runs (spin-polarised): from 15 s (13 atoms, 5×5×5 k-mesh, light settings) to 54 s (26 atoms, 256 k-points) on 16 vCPUs (AMD EPYC), summing to 3.6 min.", "r²SCAN+rVV10 relaxation (13 atoms, 5×5×5 k-mesh, spin-polarised, 5 steps): 19 s on 16 vCPUs (AMD EPYC).", "r²SCAN+rVV10 single point with band energies (13 atoms, 8×8×8 k-mesh, bands at 47 k-points, spin-polarised): 41 s on 16 vCPUs (AMD EPYC).", "r²SCAN+rVV10 single point with density of states (13 atoms, 4×4×4 k-mesh, 8×8×8 k-mesh for the density of states, spin-polarised): 15 s on 16 vCPUs (AMD EPYC).", "r²SCAN+rVV10+SOC single point with density of states (13 atoms, 4×4×4 k-mesh, 8×8×8 k-mesh for the density of states): 66 s on 16 vCPUs (AMD EPYC).", "Together these used 99 vCPU-minutes."]}}